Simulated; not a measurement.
{"formula": "Sc2AsBrCl", "space_group": "P3m1", "property": "relaxed structure and formation energy", "method": {"name": "r²SCAN+rVV10", "program": "dft", "known_error": "On layered crystals in our tests, it missed measured formation enthalpies by 0.08 eV per atom and volumes by 1.9% on average. Its competing phases and elements may have used any of our builds. Put on one zero, their energies agreed within 0.13 meV per atom in nine of ten, but about one magnetic run in fifty ended in another state."}, "notes": ["The hull is built from a list of measured and predicted phases of these elements, in the same method. Most of those were relaxed by a learned potential and then loosely by DFT, which in a few left the potential's cell as it was.", "In our tests the cohesive energies of 22 transition metals missed by 0.4 eV per atom on average, and a compound carries its elements' errors in proportion.", "The states at the Fermi level are averaged over about 0.1 eV.", "A label such as Sc1 counts that element's sites, in the structure's order.", "Our list of phases has no other structure of this formula, so none was compared."], "structure": {"cell": {"a": 3.787, "c": 9.315}, "sites": [["Sc", "1a", 0, 0, 0], ["Sc", "1b", "1/3", "2/3", 0.322], ["As", "1c", "2/3", "1/3", 0.1612], ["Br", "1a", 0, 0, 0.5045], ["Cl", "1b", "1/3", "2/3", 0.8377]], "relaxed_in": "r²SCAN+rVV10", "before_relaxation": {"source": "a calculated one from the Open Quantum Materials Database", "space_group": "P3m1", "cell": {"a": 3.812, "c": 10.06}, "sites": [["Sc", "1a", 0, 0, 0], ["Sc", "1b", "1/3", "2/3", 0.2997], ["As", "1c", "2/3", "1/3", 0.15], ["Br", "1a", 0, 0, 0.4698], ["Cl", "1b", "1/3", "2/3", 0.8486]]}}, "values": {"formation_energy_eV_per_atom": -1.931, "energy_above_hull_meV_per_atom": 2, "cohesive_energy_eV_per_atom": 4.79, "band_gap_eV": 0.0, "states_at_fermi_level_per_eV_per_atom": 0.31, "unenhanced_sommerfeld_coefficient_mJ_per_K2_per_mol_of_atoms": 0.72, "density_g_per_cm3": 4.02, "volume_Å3_per_atom": 23.14, "magnetic_order": "none", "dimensions_of_bonding": 2, "is_polar": true, "nearest_neighbours_Å": {"Sc–As": 2.65, "Sc–Cl": 2.66, "Sc–Br": 2.77}, "neighbours": {"Sc1": "3 As at 2.65 Å and 3 Cl at 2.66 Å [ScAs₃Cl₃ octahedron]", "Sc2": "3 As at 2.65 Å and 3 Br at 2.77 Å [ScAs₃Br₃ octahedron]", "As": "6 Sc at 2.65 Å", "Br": "3 Sc at 2.77 Å", "Cl": "3 Sc at 2.66 Å"}, "shortest_distances_of_other_pairs_Å": {"Sc–Sc": 3.71}, "lowest_mixture_of_other_formulas": [{"formula": "Sc2AsBr2", "space_group": "P-3m1", "share_of_atoms": 0.5, "formation_energy_eV_per_atom": -1.799, "structure_is_from": "Alexandria"}, {"formula": "Sc2AsCl2", "space_group": "R-3m", "share_of_atoms": 0.5, "formation_energy_eV_per_atom": -2.067, "structure_is_from": "Alexandria"}], "energy_above_that_mixture_meV_per_atom": 2}, "notes_on_the_results": {"notes": ["DFT reaches this structure both by itself and after a learned potential has taken the relaxation's first steps. No distortion of lower symmetry was looked for, except any that an order of spins or orbitals brings, so the crystal may be unstable against one.", "Through its 3 As and 3 Cl, Sc1 shares edges with 9 Sc, and corners with 3 Sc (Sc–As–Sc 180°). Through its 3 As and 3 Br, Sc2 shares edges with 9 Sc, and corners with 3 Sc (Sc–As–Sc 180°).", "The strongest bonds, judged by their lengths, form layers, and the shortest contact between those is Br–Cl at 3.80 Å.", "The formation energy is relative to hcp Sc (ferromagnetic in r²SCAN+rVV10, unlike the real metal; the moments lower that metal by about 40 meV per Sc atom), grey As, solid Br₂ and Cl₂ molecules.", "No lower state came from starting with parallel spins. The first, coarse run had moments, which died in the relaxation."]}, "run_times": {"relaxation_and_ground_state": ["The learned potential PET-MAD, first guess at the structure, which DFT may not use (5 atoms): 14 s on 4 vCPUs (Intel Xeon).", "r²SCAN+rVV10 single point, 5 runs (5 atoms): from 4 s (243 k-points, light settings) to 14 s (72 k-points, spin-polarised) on 4 vCPUs (Intel Xeon), summing to 45 s.", "r²SCAN+rVV10 relaxation, 3 runs (5 atoms): from 12 s (882 k-points, 5 steps) to 18 s (400 k-points, spin-polarised, 6 steps) on 16 vCPUs (Intel Xeon), summing to 43 s.", "r²SCAN+rVV10 relaxation, 3 runs (5 atoms, 144 k-points): from 5 s (2 steps) to 12 s (spin-polarised, 6 steps) on 4 vCPUs (Intel Xeon), summing to 29 s.", "r²SCAN+rVV10 single point with band energies (5 atoms, 540 k-points, bands at 235 k-points): 15 s on 16 vCPUs (Intel Xeon).", "Together these used 21 vCPU-minutes."]}}